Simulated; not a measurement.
{"formula": "Ca2IrPd3Sn4", "space_group": "P-4m2", "property": "orbital make-up of the electronic states", "method": {"name": "r²SCAN, with Löwdin's projections of the states", "program": "our DFT code", "known_error": "In our tests on 61 crystals, our DFT code and VASP agreed within 0.05 eV on a centre and 1 point on a share nine times in ten, but another choice of orbitals often changes a share by 10 to 60% of itself, and typically moves a centre by 0.1 eV, or by 0.3 for an early metal's d and 0.7 for a metal's p."}, "notes": ["Our DFT code projects the states on free atoms' orbitals, made orthogonal by Löwdin's method, and our own script averages over energy, so counts and shares are approximate.", "A shell's centre is the mean energy of the middle 80% of its filled states, over all its element's atoms, and its marks are the means around their 10% and 90% points. Its count includes its share of the bonds, so a formally empty shell has one too.", "Energies are from the Fermi level, and states are counted down to −12 eV, or −17 for Sn 5s and Sn 5p. A shell may have gaps between its marks, so its centre is a mean and needn't be a level. Weight in a distant band can pull a mark far out, and the centre too.", "Densities of states are of both spins, and are converged to about 5%, except beside narrow peaks and in dips. Those at the Fermi level are averaged over about 0.1 eV, so beside a steep edge they take in its tail.", "The rest of the states lies in shells that aren't named, such as most elements' outer s, or in no orbital, as between the atoms. Most metals' empty p shells aren't projected on, so their neighbours' counts and shares take in part of that weight.", "The empty d shell of Ca is projected on for the shares, and not for the counts.", "The d shell of Ca is wide enough to take in part of the neighbours' states, so its weight at the Fermi level can be too high.", "These states are calculated without spin–orbit coupling, which would split Ir 5d and Sn 5p."], "values": {"filled_shells": {"Ir 5d": {"electrons_per_atom": 8.2, "centre_eV": -2.62, "lower_mark_eV": -4.5, "upper_mark_eV": -1.2}, "Pd 4d": {"electrons_per_atom": 9.4, "centre_eV": -3.49, "lower_mark_eV": -4.8, "upper_mark_eV": -2.1}, "Sn 5s": {"electrons_per_atom": 1.5, "centre_eV": -7.8, "lower_mark_eV": -9.8, "upper_mark_eV": -2.3}, "Sn 5p": {"electrons_per_atom": 3.0, "centre_eV": -3.2, "lower_mark_eV": -6.1, "upper_mark_eV": -0.6}}, "states_at_the_fermi_level_per_eV_per_atom": 0.42, "mean_states_per_eV_per_atom_in_ranges_from_the_fermi_level": {"−1.5 to 0 eV": 0.44, "−0.3 to 0 eV": 0.38, "0 to 0.3 eV": 0.47, "0 to 1.5 eV": 0.43}, "shares_at_the_fermi_level_percent": {"Sn 5p": 38, "Ir 5d": 17, "Pd 4d": 16, "Ca 3d": 15, "Sn 5s": 4, "the rest": 10}, "states_at_the_fermi_level_per_eV_per_atom_of_its_element": {"Ca 3d": 0.31, "Ir 5d": 0.7, "Pd 4d": 0.23, "Sn 5s": 0.046, "Sn 5p": 0.4}}, "structure": {"cell": {"a": 4.392, "c": 11.335}, "sites": [["Ca", "2g", 0, 0.5, 0.2456], ["Ir", "1a", 0, 0, 0], ["Pd", "1b", 0.5, 0.5, 0], ["Pd", "2g", 0, 0.5, 0.6406], ["Sn", "1c", 0.5, 0.5, 0.5], ["Sn", "1d", 0, 0, 0.5], ["Sn", "2g", 0, 0.5, 0.8707]], "relaxed_in": "r²SCAN", "starting_structure": "a calculated one from the Alexandria database"}, "ground_state": {"method": "r²SCAN", "program": "our DFT code", "energy_above_hull_meV_per_atom": 36, "magnetic_order": "none"}, "notes_on_the_results": {"notes": ["Within 1.5 eV of the Fermi level the density of states, per eV and atom and averaged over about 0.1 eV, is highest (0.53) at −0.70 eV. Within 1.5 eV of the Fermi level it is lowest (0.34) at +1.45 eV."]}, "run_times": {"this_property": ["Our DFT code, r²SCAN single point with density of states, 2 runs (10 atoms, 192 k-points, 1,350-point k-mesh for the density of states): 34 to 36 s each on 16 vCPUs (AMD EPYC).", "Of these, the runs added for the analysis of the shells (methods run: r²SCAN) used 9.6 vCPU-minutes.", "Of these, the runs added for the analysis of the Fermi level (methods run: r²SCAN) used 9.1 vCPU-minutes.", "A calculation may also rest on runs that weren't added for it."]}}